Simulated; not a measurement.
{"formula": "Y8Ag2Zn", "space_group": "C2/m", "property": "orbital make-up of the electronic states", "method": {"name": "r²SCAN, with Löwdin's projections of the states", "program": "our DFT code", "known_error": "In our tests on 61 crystals, our DFT code and VASP agreed within 0.05 eV on a centre and 1 point on a share nine times in ten, but another choice of orbitals often changes a share by 10 to 60% of itself, and typically moves a centre by 0.1 eV, or by 0.3 for an early metal's d and 0.7 for a metal's p."}, "notes": ["Our DFT code projects the states on free atoms' orbitals, made orthogonal by Löwdin's method, and our own script averages over energy, so counts and shares are approximate.", "A shell's centre is the mean energy of the middle 80% of its filled states, over all its element's atoms, and its marks are the means around their 10% and 90% points. Its count includes its share of the bonds, so a formally empty shell has one too.", "In our tests against measurement (in arXiv:1505.05245 and arXiv:2007.11150), r²SCAN put the d states of Zn and Cd 1.6 to 3.2 eV too high.", "Energies are from the Fermi level, and states are counted down to −12 eV, or −17 for Y 4d and Zn 3d. A shell may have gaps between its marks, so its centre is a mean and needn't be a level. Weight in a distant band can pull a mark far out, and the centre too.", "Densities of states are of both spins, and are converged to about 5%, except beside narrow peaks and in dips. Those at the Fermi level are averaged over about 0.1 eV, so beside a steep edge they take in its tail.", "The rest of the states lies in shells that aren't named, such as most elements' outer s, or in no orbital, as between the atoms. Most metals' empty p shells aren't projected on, so their neighbours' counts and shares take in part of that weight.", "The d shell of Y is wide enough to take in part of the neighbours' states, so its weight in the filled states and at the Fermi level can be too high."], "caution": "The crystal's structure or ground state is in some doubt; see the notes after the results.", "values": {"filled_shells": {"Y 4d": {"electrons_per_atom": 2.1, "centre_eV": -1.1, "lower_mark_eV": -3.5, "upper_mark_eV": -0.2}, "Ag 4d": {"electrons_per_atom": 9.7, "centre_eV": -5.23, "lower_mark_eV": -5.3, "upper_mark_eV": -5.1}, "Zn 3d": {"electrons_per_atom": 9.9, "centre_eV": -7.04, "lower_mark_eV": -7.1, "upper_mark_eV": -7.0}}, "states_at_the_fermi_level_per_eV_per_atom": 0.71, "mean_states_per_eV_per_atom_in_ranges_from_the_fermi_level": {"−1.5 to 0 eV": 0.93, "−0.3 to 0 eV": 1.01, "0 to 0.3 eV": 0.6, "0 to 1.5 eV": 1.09}, "shares_at_the_fermi_level_percent": {"Y 4d": 78, "Ag 4d": 1, "the rest": 21}, "states_at_the_fermi_level_per_eV_per_atom_of_its_element": {"Y 4d": 0.76, "Ag 4d": 0.045, "Zn 3d": 0.018}}, "structure": {"cell": {"a": 17.827, "b": 5.231, "c": 6.903, "beta": 107.31}, "sites": [["Y", "4i", 0.092, 0, 0.4534], ["Y", "4i", 0.1673, 0, 0.9776], ["Y", "4i", 0.3026, 0, 0.6851], ["Y", "4i", 0.4702, 0, 0.2144], ["Ag", "4i", 0.317, 0, 0.2809], ["Zn", "2a", 0, 0, 0]], "relaxed_in": "r²SCAN", "starting_structure": "a calculated one from the Alexandria database"}, "ground_state": {"method": "r²SCAN", "program": "our DFT code", "energy_above_hull_meV_per_atom": 27, "magnetic_order": "ferromagnetic", "kind_of_order_is_decided_in_this_method": false}, "notes_on_the_results": {"notes": ["Within 1.5 eV of the Fermi level the density of states, per eV and atom and averaged over about 0.1 eV, is highest (1.54) at +1.45 eV. Within 1.5 eV of the Fermi level it is lowest (0.45) at the lower end of that range.", "The remaining notes are on the crystal's structure and ground state.", "The magnetic order is undecided, since a rougher run with opposed spins, which are slight within the atomic spheres, ended near or below parallel spins and wasn't followed up. DFT often gives a metal weak moments that the real one lacks, so this one's may not be real."]}, "run_times": {"this_property": ["Our DFT code, r²SCAN single point with density of states (11 atoms, 294 k-points, 1,690-point k-mesh for the density of states, spin-polarised): 2.3 min on 16 vCPUs (AMD EPYC)."]}}